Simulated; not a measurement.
{"formula": "Sr4SiP4", "space_group": "P4_2/nmc", "property": "band gap under pressure", "method": {"name": "r²SCAN+rVV10, from cells of slightly less and more volume with the shape and atoms relaxed, at 0 K", "program": "dft", "known_error": "In our tests of r²SCAN on nine mostly stiff crystals without moments, the gap's dE/d ln V was on average 1.0 eV from the measured one and its dE/dP 7 meV per GPa, though a soft crystal's error per GPa can be many times that."}, "caution": "The crystal's structure or ground state is in some doubt; see the notes after the results.", "values": {"gap_slope_with_pressure_meV_per_GPa": -27.9, "gap_slope_with_log_volume_eV": 1.48, "least_direct_gap_slope_with_log_volume_eV": 1.42, "hydrostatic_bulk_modulus_GPa": 53.2}, "structure": {"origin_choice": 2, "cell": {"a": 8.661, "c": 6.366}, "sites": [["Sr", "8g", 0.25, 0.0197, 0.5703], ["Si", "2a", 0.75, 0.25, 0.75], ["P", "8g", 0.25, 0.529, 0.0529]], "relaxed_in": "r²SCAN+rVV10", "starting_structure": "a calculated one from the Alexandria database"}, "ground_state": {"method": "r²SCAN+rVV10", "program": "dft", "energy_above_hull_meV_per_atom": 34, "band_gap_eV": 0.81, "magnetic_order": "none"}, "notes_on_the_results": {"notes": ["With 2% less and more volume (steps of 0.02 in ln V), and the shape and atoms relaxed, the pressure changes by +1.11 and −1.02 GPa, which is a bulk modulus of 53.2 GPa. Each 1% of volume changes a by 0.32% and c by 0.37%.", "The r²SCAN+rVV10 gap changes by −30 meV when squeezed and by +29 meV when stretched, so dE/d ln V is 1.48 eV and dE/dP is −27.9 meV per GPa.", "The least direct gap changes by −29 meV when squeezed and by +28 meV when stretched, so its dE/d ln V is 1.42 eV and its dE/dP is −26.7 meV per GPa.", "The remaining notes are on the crystal's structure and ground state.", "The crystal lies 34 meV per atom above another structure of this formula, one from the Materials Project in space group P-43n.", "At its size, the gap in r²SCAN+rVV10 is typically 20 to 40% too narrow, by our tests, and can be under half the real one."]}, "run_times": {"this_property": ["r²SCAN+rVV10 relaxation in a fixed cell, 5 runs (18 atoms, 72 k-points): from 10 s (3 steps) to 15 s (4 steps) on 16 vCPUs (AMD EPYC), summing to 64 s.", "r²SCAN+rVV10 single point with band energies, 3 runs (18 atoms, 54 k-points, bands at 31 k-points): 9 to 10 s each on 16 vCPUs (AMD EPYC), summing to 29 s.", "Together these used 25 vCPU-minutes."]}}